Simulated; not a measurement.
{"formula": "PtAl2", "space_group": "Fm-3m", "property": "pair of antisites", "of": {"defect": "Al and Pt on each other's sites", "charge": 0}, "method": {"name": "r²SCAN supercell, relaxed in a fixed cell", "program": "dft", "known_error": "It wasn't checked against measurement; in seven tests a larger cell changed it by up to 0.34 eV, and may change it by more where the two atoms aren't neighbours or leave their sites."}, "notes": ["Two nearby atoms of unlike elements, from among Al and Pt, were exchanged in a supercell of 48 atoms that repeats every 10.2 Å, and all atoms were relaxed in the fixed cell.", "The values leave out spin–orbit coupling."], "structure": {"cell": {"a": 5.904}, "sites": [["Pt", "4a", 0, 0, 0], ["Al", "8c", 0.25, 0.25, 0.25]], "relaxed_in": "r²SCAN", "starting_structure": "a measured one from the Crystallography Open Database"}, "values": {"energy_to_exchange_two_nearby_atoms_eV": 3.32}, "ground_state": {"method": "r²SCAN", "program": "dft", "energy_above_hull_meV_per_atom": 0, "magnetic_order": "none"}, "notes_on_the_results": {"notes": ["The pair is Al–Pt (2.56 Å), whose exchange takes 3.32 eV.", "The mean distance to the atoms that were nearest to each site goes from 2.56 to 2.65 Å with Pt on Al's site and from 2.56 to 2.60 Å with Al on Pt's site.", "A learned potential (PET-OMat) gave DFT its first guess, and found no other low minimum by pushing the atoms around this pair, leaving aside any in which it goes back."]}, "run_times": {"this_property": ["The learned potential PET-OMat, relaxations of a supercell with an antisite pair (48 atoms, 1 defect position): 28 s on 16 vCPUs (Intel Xeon).", "r²SCAN relaxation in a fixed cell, 2 runs (48 atoms, 3×3×3 k-mesh): 92 s (5 steps) and 1.8 min (4 steps) on 16 vCPUs.", "r²SCAN single point, 3 runs (48 atoms): from 37 s (6×6×6 k-mesh) to 92 s (3×3×3 k-mesh, spin-polarised) on 16 vCPUs (AMD EPYC), summing to 3.7 min.", "r²SCAN single point, 2 runs (3 atoms): 2 s (432 k-points) and 3 s (3,456 k-points) on 4 vCPUs (AMD EPYC).", "Together these used 2.0 vCPU-hours.", "Its runs, timed or not, include those on the perfect crystal."]}}